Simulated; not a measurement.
{"formula": "Ti2Pt2SnSi", "space_group": "Pm", "property": "point defect", "of": {"defect": "P on Si's site", "site": ["Si", "1b", 0.1203, 0.5, 0.8757]}, "method": {"name": "r²SCAN supercell at one k-point, searched from several starting structures in PBEsol, corrected for its size, and set against HSE06's band edges", "program": "VASP 6.6.1, with our DFT code for the band edges and the permittivity, and pydefect 0.10.1 for the correction"}, "notes": ["Only the nearest neighbours are listed, so longer bonds may be left out.", "The remaining notes are on the crystal's structure and ground state.", "In an intermetallic compound, boride, carbide or silicide of a transition metal, the gap in r²SCAN can be too wide as well as too narrow.", "With spin–orbit coupling a gap in r²SCAN is usually too narrow, so it needn't be nearer the real one than the gap without."], "caution": "Some of these results are doubtful; see the notes after them.", "values": {"host_band_gap_eV": 1.43, "stable_charges": [1, 0], "further_charges_may_be_stable": true, "transition_levels": [{"charges": "+1/0", "above_valence_band_eV": 1.42, "below_conduction_band_eV": 0.02, "kind": "shallow donor"}], "formation_energy_with_fermi_level_at_valence_band_top_eV": {"+1": -0.17, "0": 1.25}, "formation_energy_with_fermi_level_in_mid_gap_eV": 0.55, "growth_for_these_energies": {"favours_the_defect": "most", "chemical_potentials_from_elements_at_0_K_eV": {"P": -1.04, "Si": -0.84}, "in_equilibrium_with": ["the phases into which the crystal would decompose, in its place", "solid TiPtSi from the Materials Project", "solid TiP from the Materials Project", "solid TiPt₅Si (structure by analogy)"]}}, "structure": {"cell": {"a": 10.441, "b": 4.257, "c": 10.469, "beta": 109.44}, "sites": [["Ti", "1a", 0, 0, 0], ["Ti", "1a", 0.2426, 0, 0.7536], ["Ti", "1a", 0.4903, 0, 0.4848], ["Ti", "1a", 0.751, 0, 0.2467], ["Ti", "1b", 0.1201, 0.5, 0.3632], ["Ti", "1b", 0.3687, 0.5, 0.1199], ["Ti", "1b", 0.627, 0.5, 0.8765], ["Ti", "1b", 0.8658, 0.5, 0.6202], ["Pt", "1a", 0.239, 0, 0.9987], ["Pt", "1a", 0.4962, 0, 0.7466], ["Pt", "1a", 0.7326, 0, 0.4838], ["Pt", "1a", 0.9999, 0, 0.2391], ["Pt", "1b", 0.1178, 0.5, 0.6361], ["Pt", "1b", 0.3673, 0.5, 0.357], ["Pt", "1b", 0.635, 0.5, 0.1321], ["Pt", "1b", 0.882, 0.5, 0.8826], ["Sn", "1a", 0.4977, 0, -0.0001], ["Sn", "1a", 0.7478, 0, 0.7452], ["Sn", "1a", 0.9951, 0, 0.4955], ["Sn", "1b", 0.3669, 0.5, 0.6165], ["Si", "1a", 0.2455, 0, 0.243], ["Si", "1b", 0.1203, 0.5, 0.8757], ["Si", "1b", 0.619, 0.5, 0.3671], ["Si", "1b", 0.875, 0.5, 0.1223]], "relaxed_in": "r²SCAN", "starting_structure": "a calculated one from the Open Quantum Materials Database"}, "ground_state": {"method": "r²SCAN", "program": "our DFT code", "energy_above_hull_meV_per_atom": 27, "magnetic_order": "none"}, "notes_on_the_results": {"notes": ["Charges from +1 to −1 were calculated, in a supercell of 72 atoms whose images lie 10.4 Å apart. There, at one mean-value k-point, away from Γ, VASP relaxed twelve defect structures with PBEsol, and then, with r²SCAN, the best at each charge that the defect held. A relaxation stops, often at its first step in the second functional, once it is predicted to gain under 4 meV more in the first or 8 meV in the second, and that gain is counted. One that runs out of steps may have up to 50 meV left. The size correction (after Kumagai and Oba) uses a static permittivity of 23. Of three sites it is on the one that is lowest at a charge of +1, by 0.01 and 0.04 eV in PBEsol. Its other charges were started only there, and on another site its levels may differ. Of the four sites that Si has, only three were calculated.", "Aligned by the mean electrostatic potential, HSE06's valence-band top lies 0.21 eV below r²SCAN's, and its conduction-band bottom 0.22 eV above r²SCAN's, whose gap is 1.00 eV with the supercell's settings. These values leave out spin–orbit coupling, which narrows the ground state's gap by 0.12 eV. Unless it is said below, a deep level stays put while those edges move, so its depth changes by that edge's shift.", "The level (+1/0) is shallow: no deeper state of its electron was found by a search that began in PBEsol, and a hydrogen-like model with a calculated band mass of 0.69 free-electron masses binds it by roughly 0.018 eV.", "At a charge of +1, it has 4 Pt at 2.48 to 2.57 Å and 5 Ti at 2.99 Å, where Si had 4 Pt at 2.50 to 2.58 Å and 5 Ti at 2.98 Å.", "These energies put the crystal 27 meV per atom above its competing phases of other formulas, which is within the functional's error, so it is taken as level with them, which narrows the chemical potentials' range or fixes them.", "This method can miss carriers that trap themselves on low-spin Co in its oxides, so it may miss one on Pt here, and a shallow level may in truth be deep. At a charge of −1 the extra electrons spread widely from each of the search's usual starting structures that settled in PBEsol, whose conduction band lies too low. So four distorted starting structures were relaxed again at a k-point where that band lies 0.25 eV higher. None gave a settled structure with those electrons localised in the gap. A DX centre isn't ruled out.", "With the Fermi level less than 0.17 eV above the valence-band top its energy is below zero, so it would form until it had pushed the Fermi level back.", "The remaining notes are on the crystal's structure and ground state.", "The ground state's band edges weren't searched for again with spin–orbit coupling, so its gap with that may be too wide."], "on_the_method": {"known_error": "Twenty donors' levels were 0.15 eV from measured ones on average, but the seven deeper than 0.1 eV were 0.4 off and the worst 1.4; formation energies were 0.5 eV off for Schottky and Frenkel pairs, nearly all in halides, and a like calculation of neutral oxygen vacancies was 0.8 eV off."}}, "run_times": {"this_property": ["Our DFT code, r²SCAN single point (24 atoms, 24 k-points): 27 s on 4 vCPUs (AMD EPYC).", "Our DFT code, HSE06 single point with band energies (24 atoms, 48 k-points, bands at 1 k-point): 5.6 min on 32 vCPUs (Intel Xeon).", "Our DFT code, r²SCAN single point with band energies (24 atoms, 48 k-points, bands at 4 k-points): 14 s on 16 vCPUs (AMD EPYC).", "Our DFT code, r²SCAN DFPT Γ-point phonons, permittivity and Born charges with their ground state (24 atoms, 60 k-points, further k-points of its own for the field's response): 6.5 min on 16 vCPUs (AMD EPYC).", "pydefect, finite-size charge corrections, 11 runs: 2 to 3 s each on 4 vCPUs (AMD EPYC), summing to 28 s.", "Its runs, timed or not, include those on the perfect crystal, and any on an element, but not those behind its hull of competing phases."]}}